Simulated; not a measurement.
{"formula": "La8RuRh2", "space_group": "C2/m", "property": "Bader charges", "method": {"name": "r²SCAN, with Bader's analysis of the density", "program": "our DFT code", "known_error": "In our tests on over 100 crystals, our DFT code's and VASP's mean charges of an element differed by 0.01 e in the median, and by about 0.3 e at most, in perchlorates, where our DFT code's match a calculation with all the electrons."}, "notes": ["Sites are numbered by element in the order of the structure's list, and are given only where an element's atoms differ by 0.05 e or more.", "A Bader charge is not an oxidation state: in a salt it's usually smaller, and in an alloy it also counts how the atoms share the space.", "Our own script averages the atoms' charges, and gives any maximum of the density on a bond between two like atoms of a non-metal or metalloid to those atoms.", "Electrons between the atoms, as in an electride, count as an atom's unless the density has a maximum there."], "values": {"mean_charges_e": {"La": 0.75, "Ru": -2.01, "Rh": -1.99}, "charges_of_unlike_sites_e": {"La1": 0.67, "La2": 0.65, "La3": 0.84}, "mean_basin_volumes_Å3": {"La": 33.5, "Ru": 33.3, "Rh": 33.2}}, "structure": {"cell": {"a": 13.024, "b": 8.655, "c": 6.779, "beta": 105.87}, "sites": [["La", "4i", 0.1325, 0, 0.75], ["La", "4i", 0.4118, 0, 0.2382], ["La", "8j", 0.1422, 0.2173, 0.2531], ["Ru", "2a", 0, 0, 0], ["Rh", "4i", 0.2948, 0, 0.5292]], "relaxed_in": "r²SCAN", "starting_structure": "a calculated one from the Alexandria database"}, "ground_state": {"method": "r²SCAN", "program": "our DFT code", "energy_above_hull_meV_per_atom": 70, "magnetic_order": "none"}, "run_times": {"this_property": ["Our DFT code, r²SCAN single point with Bader charges (11 atoms, 240 k-points): 17 s on 16 vCPUs (AMD EPYC)."]}}